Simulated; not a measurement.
{"formula": "In2GeTe6", "space_group": "C2/c", "property": "electronic permittivity and Born charges", "method": {"name": "HSE06 perturbation theory, with the ions held, on the structure from r²SCAN+rVV10", "program": "dft", "known_error": "In our tests of HSE06 on 19 crystals without moments, the electronic permittivity was typically 2% from the measured one, and at worst 35% too low."}, "notes": ["The indices and the reflectance, at normal incidence, hold well below the gap and above the vibrations, and the polarisability is by Clausius and Mossotti's relation. A single permittivity is a mean over directions, and the single index and the reflectance follow from the mean electronic permittivity. The principal indices are listed lowest first, and the birefringence is their spread.", "Tensors have x along a and y in the plane of a and b, and a Born tensor is that of the atom at its site's listed position, with a row for each direction of the field. An element's sites are numbered in the structure's order.", "The structure's stability wasn't tested in HSE06.", "The values leave out spin–orbit coupling.", "The remaining notes are on the crystal's structure and ground state.", "Without spin–orbit coupling, a narrow gap in r²SCAN+rVV10 of a compound of Sb, Te, Hg or Tl can be too wide as well as too narrow."], "caution": "Some of these results are doubtful; see the notes after them.", "values": {"electronic_permittivity": 9.86, "refractive_index": 3.14, "principal_refractive_indices": [2.75, 3.055, 3.56], "birefringence": 0.81, "reflectance_below_the_gap": 0.267, "electronic_polarisability_Å3_per_formula_unit": 60.4, "electronic_permittivity_tensor": [[12.2, 0, 1.42], [0, 9.33, 0], [1.42, 0, 7.99]], "born_charges_e": [{"site": "In", "mean": 3.41, "tensor": [[3.54, 0.51, 0.38], [0.52, 3.52, -0.05], [0.28, 0.64, 3.16]]}, {"site": "Ge", "mean": 2.4, "tensor": [[3.03, 0, 0.52], [0, 1.83, 0], [1.11, 0, 2.33]]}, {"site": "Te1", "mean": -1.31, "tensor": [[-1.42, -0.27, 0.12], [-0.24, -1.11, 0.71], [0.18, 1.01, -1.4]]}, {"site": "Te2", "mean": -1.53, "tensor": [[-1.66, -0.21, -0.39], [0.4, -1.42, -0.27], [-0.56, -0.21, -1.53]]}, {"site": "Te3", "mean": -1.76, "tensor": [[-1.97, 0.37, -0.37], [0.11, -1.92, -0.19], [-0.45, -0.2, -1.4]]}]}, "structure": {"cell": {"a": 14.448, "b": 13.701, "c": 7.856, "beta": 119.39}, "sites": [["In", "8f", 0.2032, 0.1089, 0.453], ["Ge", "4e", 0, 0.3569, 0.25], ["Te", "8f", 0.082, 0.058, 0.6351], ["Te", "8f", 0.12, 0.4497, 0.5709], ["Te", "8f", 0.1386, 0.2649, 0.1845]], "relaxed_in": "r²SCAN+rVV10", "starting_structure": "a calculated one from the Alexandria database"}, "ground_state": {"method": "r²SCAN+rVV10", "program": "dft", "energy_above_hull_meV_per_atom": 119, "magnetic_order": "none"}, "notes_on_the_results": {"notes": ["Where the gap without exact exchange is narrow or closed, as it is here, HSE06's electronic permittivity can be far off."]}, "run_times": {"this_property": ["HSE06 single point (18 atoms, 18 k-points): 77 s on 16 vCPUs (Intel Xeon).", "HSE06 DFPT permittivity and Born charges with their ground state (18 atoms, 18 k-points, further k-points of its own for the field's response): 18 min on 32 vCPUs (Intel Xeon).", "Together these used 10 vCPU-hours."]}}